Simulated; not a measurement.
{"formula": "AgScS2", "space_group": "P-3m1", "property": "point defect", "of": {"defect": "N on S's site"}, "method": {"name": "r²SCAN supercell at one k-point, searched from several starting structures in PBEsol, corrected for its size, and set against HSE06's band edges", "program": "VASP 6.6.1, with our DFT code for the band edges and the permittivity, and pydefect 0.10.1 for the correction", "known_error": "Twenty-four acceptors' levels were 0.26 eV from measured ones on average, and mostly too deep; formation energies were 0.5 eV off for Schottky and Frenkel pairs, nearly all in halides, and a like calculation of neutral oxygen vacancies was 0.8 eV off."}, "notes": ["Charges from +1 to −1 were calculated, in a supercell of 48 atoms whose images lie 9.8 Å apart. There, at one mean-value k-point, away from Γ, VASP relaxed ten defect structures with PBEsol, and then, with r²SCAN, the best at each charge that the defect held. A relaxation stops, often at its first step in the second functional, once it is predicted to gain under 4 meV more in the first or 8 meV in the second, and that gain is counted. One that runs out of steps may have up to 50 meV left. The size correction (after Kumagai and Oba) uses a static permittivity of 15 to 30 by axis.", "N₂ is taken as no richer than at 1000 K and 1 bar, and all else is at 0 K.", "Only the nearest neighbours are listed, so longer bonds may be left out.", "The remaining notes are on the crystal's structure and ground state.", "r²SCAN puts Cu's and Ag's filled d levels too high, so such a compound's gap is typically 0.6 to 1.1 eV too narrow, and can close."], "caution": "Some of these results are doubtful; see the notes after them.", "structure": {"cell": {"a": 3.718, "c": 6.434}, "sites": [["Ag", "1a", 0, 0, 0], ["Sc", "1b", 0, 0, 0.5], ["S", "2d", "1/3", "2/3", 0.2739]], "relaxed_in": "r²SCAN", "starting_structure": "a calculated one from the Open Quantum Materials Database"}, "values": {"host_band_gap_eV": 1.94, "stable_charges": [0, -1], "transition_levels": [{"charges": "0/-1", "above_valence_band_eV": 0.01, "below_conduction_band_eV": 1.92, "kind": "shallow acceptor"}], "formation_energy_with_fermi_level_at_valence_band_top_eV": {"+1": 3.51, "0": 3.35, "-1": 3.36}, "formation_energy_with_fermi_level_in_mid_gap_eV": 2.39, "growth_for_these_energies": {"favours_the_defect": "most", "chemical_potentials_from_elements_at_0_K_eV": {"N": -1.03, "S": -0.41}, "in_equilibrium_with": ["elemental Ag", "N₂ gas at 1000 K and 1 bar", "solid Sc₂S₃ from the Materials Project"]}}, "ground_state": {"method": "r²SCAN", "program": "our DFT code", "energy_above_hull_meV_per_atom": 0, "magnetic_order": "none"}, "notes_on_the_results": {"notes": ["Aligned by the mean electrostatic potential, HSE06's valence-band top lies 0.39 eV below r²SCAN's, and its conduction-band bottom 0.26 eV above r²SCAN's, whose gap is 1.28 eV with the supercell's settings. Unless it is said below, a deep level stays put while those edges move, so its depth changes by that edge's shift.", "The level (0/−1) is shallow: no deeper state of its hole was found by a search that began in PBEsol, and a hydrogen-like model with a calculated band mass of 0.51 free-electron masses binds it by roughly 0.012 eV. No positive state was found to be stable in the gap (though the crossing (+1/−1) lies only 0.08 eV inside the valence band).", "At a charge of −1, it has 3 Sc at 2.12 Å and 2 Ag at 2.32 to 2.35 Å, where S had 3 Sc at 2.59 Å and 3 Ag at 2.78 Å (of which 1 Ag is now 3.72 Å away), and lies 0.6 Å off the site, and 2 Ag atoms have moved 1.5 Å off their sites.", "At a charge of +1 it or the atoms near it can rearrange, but the best such structure that was found misses being stable by 0.16 eV where it comes nearest: it has 1 S at 1.77 Å and 3 Sc at 2.12 to 2.25 Å, where S had 3 Sc at 2.59 Å and 3 Ag at 2.78 Å (of which 3 Ag are now 3.85 to 4.31 Å away), and lies 1.5 Å off the site.", "Another form of this crystal is 4 meV per atom lower, so this one may be unstable to a distortion that this supercell can't hold."]}, "run_times": {"this_property": ["Our DFT code, r²SCAN single point (4 atoms, 144 k-points): 7 s on 4 vCPUs (Intel Xeon).", "Our DFT code, HSE06 single point with band energies (4 atoms, 243 k-points, bands at 3 k-points): 30 s on 16 vCPUs (Intel Xeon).", "Our DFT code, r²SCAN single point with band energies (4 atoms, 288 k-points, bands at 4 k-points): 8 s on 4 vCPUs (Intel Xeon).", "Our DFT code, r²SCAN DFPT Γ-point phonons, permittivity and Born charges with their ground state (4 atoms, 243 k-points, further k-points of its own for the field's response): 41 s on 4 vCPUs (AMD EPYC).", "Our DFT code, r²SCAN DFPT Γ-point phonons with their ground state (4 atoms, 972 k-points): 13 s on 16 vCPUs (AMD EPYC).", "pydefect, finite-size charge corrections, 8 runs: 2 s each on 4 vCPUs, summing to 16 s.", "Its runs, timed or not, include those on the perfect crystal, and any on an element, but not those behind its hull of competing phases."]}}